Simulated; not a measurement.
{"material": "amorphous SiO₂/largely crystalline HfO₂ with an oxide layer of 50% La and 50% Th", "family": "dipole layers between amorphous silica and largely crystalline hafnia", "design": {"dopant": "Th", "codopant": "La", "share": 50}, "added_cations_1e14_per_cm2": {"La": 3.63, "Th": 3.63}, "method": "Learned potentials made this structure. NEP89 quenched the two films, and PET-MAD relaxed them, and then, with every mass set to 25 u, melted the middle of the stack at 5000 K, held it at 3200 K for 4.5 ps, cooled it to 1400 K in 9 ps and then to 100 K, and relaxed it. r²SCAN at 500 eV (PAW, Γ point, dipole correction) then relaxed it for up to 12 steps, towards 0.12 eV/Å. Atoms tagged 0 stayed where the potentials put them, and those tagged 2 moved as one body. The undoped stacks' and crystalline oxides' values were calculated beforehand in the DFT code, with the same PAW files. A threshold shift is the vacuum step of a blank, which is the same stack with a layer of HfO₂, less this stack's.", "check_against_measurements": "This method missed its check: for six elements, differences between mean shifts were 0.32 V off, where 0.25 was allowed and predicting no change gives 0.44. That supports a large change's direction, and not its size. The other quantities are unchecked. No measured shift was compared for Th.", "limits": "There is no silicon channel, gate metal or fixed charge, and the layer was put at the interface by hand. The potentials have no explicit long-range electrostatics. PET-MAD's energies favour large dipoles more than r²SCAN's do, so it probably exaggerates differences between layers. The slab's free faces can set its gap. The melt's height is fixed by an assumed volume for each oxide, which the added thickness mostly repeats.", "note": "This is one small glass. Its step scatters from glass to glass by 0.6 to 1.2 V, depending on the layer, so only the mean of many is a prediction. A state's shares are as the DFT code divides it among the atoms, and another division would give other shares.", "zero_of_the_shifts": "The blank only adds HfO₂ to HfO₂, which should shift nothing, yet its vacuum step lies 0.26 ± 0.05 V from that of the stack with no layer, for an unknown cause. So the zero of these shifts is unsure by about that much, and those from the blank were mostly more negative than the measured ones.", "threshold_shift_of_all_cells_V": {"mean": -0.472, "standard_error": 0.069, "cells": 128, "mean_from_the_stack_with_no_layer": -0.207}, "r2SCAN": {"vacuum_step_hafnia_less_silica_eV": -0.528, "slab_gap_eV": 4.587, "highest_filled_state_shares": {"O": 0.88, "Si": 0.0, "Hf": 0.01, "La": 0.02, "Th": 0.08}, "lowest_empty_state_shares": {"O": 0.4, "Si": 0.0, "Hf": 0.59, "La": 0.0, "Th": 0.01}, "threshold_shift_V": -1.094, "largest_force_left_eV_per_angstrom": 0.089, "dopants": {"La": {"effective_coordination_number": 5.25, "oxygen_bond_angstrom": 2.396, "share_of_its_oxygens_on_Si": 0.56, "share_of_its_oxygens_on_Hf": 0.12}, "Th": {"effective_coordination_number": 5.13, "oxygen_bond_angstrom": 2.329, "share_of_its_oxygens_on_Si": 0.22, "share_of_its_oxygens_on_Hf": 0.44}}, "Si_O_Si_bridges": 43, "oxygens_on_one_Si": 10, "O_O_bonds": 0}, "structure_from_the_learned_potentials": {"cell_angstrom": [10.5, 10.5, 29.0], "elements": "O Si O Si O O O Si Si Si Si O O O O O O O Si O O O O O O O O Si Si O O O Si Si Si Si O O O O O Si O Si Si O O Si O O O Si Si Si O O Si O O O O O O O O O O Si Si O O Si O O O O Hf O Hf O Hf O O O O O O O Hf O O O O Hf O Hf Hf Hf Hf Hf O O O O O O O O Hf Hf O O O O O O O O Hf Hf O O Hf O Hf O O Hf O Hf O Hf O O Hf O Hf O Hf Hf O Hf O O O La O O O O O Th O O O O O Th O O Th Th O La La La", "tags": "1110001101110111100011001101110100101100111100011110000000010000010000011221121111111212211212212211222212111121112221121222222221121121221211221111111111111111111111", "positions_angstrom": [[2.347, 3.492, 12.128], [3.352, 2.237, 11.936], [6.895, 0.587, 11.842], [8.991, 2.382, 6.104], [5.299, 9.043, 7.003], [9.316, 6.219, 5.018], [2.649, 6.781, 14.86], [7.454, 10.034, 12.969], [4.609, 7.704, 7.586], [1.909, 4.756, 11.215], [7.87, 1.578, 11.018], [1.98, 10.366, 10.204], [9.418, 9.768, 7.365], [2.51, 0.959, 12.529], [6.914, 5.567, 9.363], [5.209, 0.803, 14.895], [4.383, 5.12, 9.256], [3.86, 3.095, 7.891], [1.38, 1.75, 6.463], [6.755, 5.609, 5.01], [2.626, 6.096, 11.637], [4.899, 7.641, 9.175], [10.026, 8.776, 5.017], [5.055, 3.831, 5.751], [6.874, 2.398, 9.899], [8.682, 0.866, 9.766], [8.08, 2.36, 7.458], [5.606, 9.798, 15.233], [9.648, 5.856, 11.347], [10.228, 7.356, 11.804], [10.437, 7.407, 7.215], [8.581, 2.688, 11.872], [5.292, 5.45, 5.684], [2.692, 6.386, 6.035], [2.717, 0.949, 9.226], [8.342, 5.941, 8.644], [5.517, 6.283, 11.34], [9.507, 5.67, 9.714], [0.071, 2.704, 6.376], [8.96, 0.892, 5.399], [2.002, 4.368, 9.6], [1.767, 10.191, 11.831], [0.322, 4.805, 11.696], [9.742, 8.858, 11.298], [9.948, 10.167, 5.867], [8.339, 5.241, 7.203], [8.464, 3.611, 5.185], [7.582, 1.484, 8.697], [8.263, 8.985, 11.967], [0.118, 10.046, 11.974], [4.762, 2.626, 12.611], [4.161, 2.634, 6.369], [5.199, 0.071, 7.518], [8.218, 5.172, 5.584], [0.951, 0.298, 5.864], [2.693, 2.35, 5.697], [10.4, 7.28, 5.585], [2.547, 5.174, 7.128], [3.906, 0.121, 8.496], [10.062, 8.79, 9.707], [8.208, 7.57, 8.484], [5.4, 6.366, 7.051], [3.919, 6.022, 5.001], [6.625, 0.3, 8.225], [1.715, 1.569, 8.026], [3.407, 1.981, 10.294], [4.995, 1.237, 6.392], [9.597, 8.398, 8.215], [3.162, 4.442, 8.456], [3.12, 7.67, 6.929], [1.366, 6.71, 5.183], [5.451, 6.213, 9.753], [5.488, 2.712, 20.281], [1.93, 9.642, 23.995], [1.931, 6.144, 23.999], [10.416, 9.621, 20.331], [4.125, 4.395, 19.876], [1.928, 2.641, 23.996], [6.624, 9.601, 18.414], [2.972, 6.144, 20.15], [4.173, 0.927, 19.794], [2.988, 1.201, 18.013], [0.308, 4.37, 18.367], [5.527, 6.155, 20.329], [6.803, 9.647, 16.343], [4.335, 4.394, 21.986], [5.582, 9.622, 20.307], [9.585, 4.399, 21.985], [3.081, 7.892, 23.571], [3.121, 9.592, 19.545], [5.462, 4.518, 18.352], [9.588, 7.892, 21.986], [5.434, 7.866, 18.335], [3.078, 0.892, 23.568], [6.856, 0.894, 22.182], [1.54, 6.048, 18.686], [0.495, 9.642, 22.466], [5.746, 6.143, 22.47], [4.131, 7.843, 19.858], [6.892, 6.211, 18.715], [9.582, 0.898, 21.983], [1.61, 4.394, 22.181], [9.621, 9.646, 23.934], [9.619, 2.646, 23.936], [0.33, 6.095, 20.35], [9.623, 6.144, 23.941], [8.247, 0.409, 14.031], [8.359, 0.162, 18.406], [9.625, 7.78, 19.824], [9.37, 4.338, 19.821], [6.86, 4.395, 22.18], [2.809, 4.417, 18.179], [4.49, 3.904, 15.637], [7.205, 3.811, 14.045], [4.331, 0.893, 21.986], [7.182, 6.143, 23.999], [4.372, 9.644, 23.943], [0.952, 9.483, 15.779], [6.738, 2.835, 18.493], [8.327, 0.894, 23.567], [0.32, 2.633, 20.295], [4.372, 6.141, 23.939], [8.331, 7.893, 23.57], [1.615, 7.893, 22.18], [3.078, 4.391, 23.57], [7.179, 2.646, 23.997], [6.862, 7.892, 22.182], [5.742, 2.645, 22.469], [7.181, 9.642, 23.996], [9.647, 0.925, 19.756], [4.301, 8.977, 15.736], [5.743, 9.642, 22.471], [2.97, 2.645, 20.11], [7.003, 2.407, 16.575], [0.492, 2.644, 22.467], [7.984, 4.488, 18.332], [8.329, 4.394, 23.569], [1.606, 0.893, 22.179], [5.838, 2.686, 15.024], [0.494, 6.144, 22.47], [8.287, 2.511, 19.819], [1.619, 2.683, 18.612], [4.337, 7.899, 21.989], [4.369, 2.643, 23.938], [7.962, 8.078, 18.734], [6.454, 4.159, 11.875], [2.234, 8.878, 12.624], [0.342, 7.635, 18.239], [2.974, 7.354, 17.887], [8.363, 6.103, 20.159], [6.253, 9.174, 13.751], [0.69, 7.601, 14.295], [0.346, 1.105, 18.141], [10.006, 5.723, 14.57], [9.205, 8.43, 14.883], [6.691, 6.287, 16.662], [5.435, 6.304, 14.256], [9.316, 0.082, 16.035], [8.333, 5.584, 12.188], [10.124, 1.907, 15.376], [2.507, 9.572, 17.251], [4.429, 6.0, 16.241], [5.649, 0.929, 18.427], [7.738, 6.592, 14.676], [4.074, 7.43, 12.844], [9.648, 3.436, 13.87]]}, "structure_after_r2SCAN": {"cell_angstrom": [10.5, 10.5, 29.0], "elements": "O Si O Si O O O Si Si Si Si O O O O O O O Si O O O O O O O O Si Si O O O Si Si Si Si O O O O O Si O Si Si O O Si O O O Si Si Si O O Si O O O O O O O O O O Si Si O O Si O O O O Hf O Hf O Hf O O O O O O O Hf O O O O Hf O Hf Hf Hf Hf Hf O O O O O O O O Hf Hf O O O O O O O O Hf Hf O O Hf O Hf O O Hf O Hf O Hf O O Hf O Hf O Hf Hf O Hf O O O La O O O O O Th O O O O O Th O O Th Th O La La La", "tags": "1110001101110111100011001101110100101100111100011110000000010000010000011221121111111212211212212211222212111121112221121222222221121121221211221111111111111111111111", "positions_angstrom": [[2.568, 3.461, 12.164], [3.442, 2.11, 11.927], [6.979, 0.392, 11.746], [8.991, 2.382, 6.104], [5.299, 9.043, 7.003], [9.316, 6.219, 5.018], [2.971, 6.277, 14.826], [7.583, 9.785, 12.787], [4.609, 7.704, 7.586], [1.976, 4.676, 11.274], [7.942, 1.458, 10.979], [1.992, 10.319, 10.166], [9.418, 9.768, 7.365], [2.508, 0.894, 12.5], [6.928, 5.553, 9.344], [5.434, 0.227, 14.851], [4.394, 5.126, 9.212], [3.86, 3.095, 7.891], [1.38, 1.75, 6.463], [6.755, 5.609, 5.01], [2.525, 6.05, 11.845], [4.923, 7.63, 9.17], [10.026, 8.776, 5.017], [5.055, 3.831, 5.751], [6.924, 2.336, 9.931], [8.727, 0.793, 9.683], [8.08, 2.36, 7.458], [5.906, 9.236, 15.089], [9.719, 5.659, 11.257], [10.359, 7.14, 11.665], [10.437, 7.407, 7.215], [8.748, 2.494, 11.819], [5.292, 5.45, 5.684], [2.692, 6.386, 6.035], [2.71, 0.93, 9.218], [8.342, 5.941, 8.644], [5.515, 6.206, 11.304], [9.544, 5.565, 9.634], [0.071, 2.704, 6.376], [8.96, 0.892, 5.399], [2.055, 4.371, 9.644], [1.9, 10.064, 11.79], [0.362, 4.581, 11.637], [9.913, 8.67, 11.243], [9.948, 10.167, 5.867], [8.339, 5.241, 7.203], [8.464, 3.611, 5.185], [7.602, 1.464, 8.689], [8.397, 8.799, 11.763], [0.275, 9.807, 12.002], [4.9, 2.312, 12.569], [4.161, 2.634, 6.369], [5.199, 0.071, 7.518], [8.218, 5.172, 5.584], [0.951, 0.298, 5.864], [2.693, 2.35, 5.697], [10.4, 7.28, 5.585], [2.547, 5.174, 7.128], [3.906, 0.121, 8.496], [10.209, 8.709, 9.655], [8.208, 7.57, 8.484], [5.4, 6.366, 7.051], [3.919, 6.022, 5.001], [6.625, 0.3, 8.225], [1.715, 1.569, 8.026], [3.412, 1.946, 10.28], [4.995, 1.237, 6.392], [9.597, 8.398, 8.215], [3.162, 4.442, 8.456], [3.12, 7.67, 6.929], [1.366, 6.71, 5.183], [5.472, 6.188, 9.724], [6.102, 1.89, 19.966], [2.558, 8.813, 23.655], [2.559, 5.316, 23.659], [11.031, 8.808, 19.97], [4.748, 3.581, 19.559], [2.557, 1.813, 23.655], [7.199, 8.786, 18.114], [3.573, 5.306, 19.883], [4.765, 0.112, 19.466], [3.55, 0.345, 17.738], [0.916, 3.568, 18.026], [6.146, 5.343, 19.994], [7.189, 8.9, 16.046], [4.963, 3.566, 21.645], [6.207, 8.795, 19.975], [10.213, 3.571, 21.644], [3.709, 7.064, 23.23], [3.711, 8.779, 19.318], [6.091, 3.69, 18.056], [10.217, 7.063, 21.646], [6.041, 7.045, 18.019], [3.706, 0.064, 23.228], [7.484, 0.066, 21.842], [2.16, 5.231, 18.41], [1.123, 8.814, 22.126], [6.374, 5.315, 22.13], [4.737, 7.019, 19.54], [7.492, 5.39, 18.36], [10.21, 0.07, 21.643], [2.238, 3.566, 21.841], [10.25, 8.818, 23.594], [10.248, 1.818, 23.595], [0.926, 5.288, 20.013], [10.251, 5.315, 23.601], [8.323, 0.145, 13.901], [8.913, -0.59, 18.091], [10.219, 6.972, 19.489], [9.983, 3.53, 19.474], [7.488, 3.567, 21.839], [3.42, 3.638, 17.882], [4.903, 3.206, 15.479], [7.455, 3.395, 13.946], [4.96, 0.065, 21.645], [7.81, 5.315, 23.658], [5.0, 8.816, 23.603], [1.323, 8.911, 15.533], [7.347, 2.019, 18.2], [8.955, 0.066, 23.227], [0.949, 1.808, 19.944], [5.0, 5.313, 23.598], [8.96, 7.064, 23.229], [2.243, 7.065, 21.839], [3.706, 3.563, 23.229], [7.807, 1.817, 23.656], [7.49, 7.064, 21.841], [6.37, 1.816, 22.129], [7.809, 8.814, 23.656], [10.248, 0.123, 19.429], [4.663, 8.289, 15.487], [6.371, 8.814, 22.13], [3.583, 1.845, 19.775], [7.566, 1.641, 16.264], [1.12, 1.816, 22.126], [8.606, 3.67, 17.986], [8.958, 3.566, 23.229], [2.234, 0.065, 21.838], [6.256, 2.042, 14.829], [1.122, 5.316, 22.129], [8.911, 1.716, 19.507], [2.244, 1.876, 18.271], [4.965, 7.071, 21.648], [4.997, 1.815, 23.598], [8.589, 7.284, 18.362], [6.451, 4.083, 12.003], [2.536, 8.77, 12.471], [1.009, 6.888, 17.937], [3.582, 6.579, 17.695], [8.975, 5.298, 19.799], [6.47, 8.774, 13.518], [1.053, 7.105, 14.025], [0.936, 0.283, 17.8], [10.219, 5.393, 14.429], [9.587, 8.145, 14.47], [7.18, 5.524, 16.333], [5.741, 5.737, 13.943], [9.729, -0.362, 15.701], [8.396, 5.455, 12.1], [10.584, 1.451, 15.088], [2.733, 8.747, 17.153], [4.875, 5.327, 15.978], [6.243, 0.128, 18.12], [8.048, 6.404, 14.456], [4.308, 7.287, 12.934], [9.824, 3.094, 13.827]]}, "run_times": ["melt and quench of 2 cells with the learned potential PET-MAD, 64 runs (166 atoms): 2,621 to 6,286 s each on 4 vCPUs (AMD EPYC, Intel Xeon).", "r²SCAN relaxation, 128 runs (166 atoms): 142 to 2,035 s each on 16 vCPUs (AMD EPYC, Intel Xeon).", "HSE06 single point, 4 runs (166 atoms): 445 to 639 s each on 16 vCPUs (AMD EPYC)."]}